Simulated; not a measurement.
{"formula": "C21H13BF2N2S", "space_group": "P-1", "property": "spin–orbit splittings at the band edges", "method": {"name": "r²SCAN with spin–orbit coupling", "program": "dft", "known_error": "In our tests on 11 semiconductors with no atom heavier than tellurium, r²SCAN's split-off energies were typically 5% under the measured ones (in Carrier and Wei, arXiv:cond-mat/0403409), while its gaps are usually too narrow, and its spin splittings have had only one test against measurement (Sakano et al., arXiv:1205.3005)."}, "notes": ["The bands, and so the gap, were made self-consistent with spin–orbit coupling, with no atom moved.", "The crystal has an inversion, which with time reversal keeps every level twofold, so no band's spins are split.", "Coordinates of k are in the reciprocal axes of the conventional cell."], "caution": "The crystal's structure or ground state is in some doubt; see the notes after the results.", "values": {"r²SCAN_gap_without_the_coupling_eV": 1.57, "r²SCAN_gap_with_the_coupling_eV": 1.57, "valence_top_at": "near k = (0.08, −0.5, 0.17)", "conduction_bottom_at": "zone-boundary point k = (0, 0.5, −0.5)", "valence_spin_splitting_meV": 0, "valence_spin_splitting_coefficient_α_eV_Å": 0, "conduction_spin_splitting_meV": 0, "conduction_spin_splitting_coefficient_α_eV_Å": 0}, "structure": {"cell": {"a": 7.876, "b": 10.522, "c": 11.002, "alpha": 109.66, "beta": 109.93, "gamma": 88.89}, "sites": [["C", "2i", 0.0312, 0.3014, 0.1009], ["C", "2i", 0.0324, 0.1942, 0.9858], ["C", "2i", 0.0438, 0.1528, 0.3959], ["C", "2i", 0.0649, 0.252, 0.5236], ["C", "2i", 0.0614, 0.75, 0.4127], ["C", "2i", 0.069, 0.6647, 0.2848], ["C", "2i", 0.0843, 0.0044, 0.2084], ["C", "2i", 0.0842, 0.0302, 0.7845], ["C", "2i", 0.1148, 0.9088, 0.0914], ["C", "2i", 0.1182, 0.6963, 0.8582], ["C", "2i", 0.1648, 0.1206, 0.3226], ["C", "2i", 0.2146, 0.3623, 0.5895], ["C", "2i", 0.2248, 0.7104, 0.2732], ["C", "2i", 0.2321, 0.4446, 0.5165], ["C", "2i", 0.2631, 0.7984, 0.9317], ["C", "2i", 0.2631, 0.9038, 0.0486], ["C", "2i", 0.3112, 0.821, 0.3941], ["C", "2i", 0.3318, 0.393, 0.7263], ["C", "2i", 0.3595, 0.5579, 0.5804], ["C", "2i", 0.4608, 0.5055, 0.7889], ["C", "2i", 0.4735, 0.5889, 0.7169], ["H", "2i", 0.0313, 0.418, 0.7901], ["H", "2i", 0.1224, 0.6148, 0.7677], ["H", "2i", 0.1433, 0.3813, 0.1583], ["H", "2i", 0.1412, 0.4213, 0.4107], ["H", "2i", 0.271, 0.6719, 0.1872], ["H", "2i", 0.2964, 0.175, 0.354], ["H", "2i", 0.322, 0.3273, 0.7817], ["H", "2i", 0.376, 0.7958, 0.8964], ["H", "2i", 0.3769, 0.9818, 0.1073], ["H", "2i", 0.3695, 0.6222, 0.5236], ["H", "2i", 0.4376, 0.8815, 0.4235], ["H", "2i", 0.4302, 0.3206, 0.2335], ["H", "2i", 0.4494, 0.4712, 0.1047], ["B", "2i", 0.2771, 0.9387, 0.6297], ["N", "2i", 0.1098, 0.9432, 0.6731], ["N", "2i", 0.213, 0.8457, 0.477], ["S", "2i", 0.2089, 0.1724, 0.9175], ["F", "2i", 0.3411, 0.069, 0.6493], ["F", "2i", 0.4158, 0.8819, 0.7077]], "relaxed_in": "r²SCAN+rVV10", "starting_structure": "a measured one from the Crystallography Open Database"}, "ground_state": {"method": "r²SCAN+rVV10", "program": "dft", "energy_above_hull_meV_per_atom": 197, "magnetic_order": "none"}, "notes_on_the_results": {"notes": ["Without the coupling, neither edge is a threefold level that lies clear of the other bands, so no split-off energy is given.", "The remaining notes are on the crystal's structure and ground state.", "Its volume ends 6% smaller than in the measured structure from which it began. The calculation leaves out thermal and zero-point expansion.", "In our tests on crystals of molecules, so narrow a gap in r²SCAN+rVV10 was typically 25 to 40% narrower than HSE06's, which may itself be too narrow."]}, "run_times": {"this_property": ["r²SCAN single point, 2 runs (80 atoms): 11 s (12 k-points) and 57 s (60 k-points) on 16 vCPUs (Intel Xeon).", "r²SCAN single point with band energies, 3 runs (80 atoms, 12 k-points): from 18 s (bands at 15 k-points) to 42 s (bands at 65 k-points) on 16 vCPUs (Intel Xeon), summing to 96 s.", "r²SCAN+SOC single point with band energies (80 atoms, 12 k-points, with a search for the band edges over many further k-points): 55 s on 16 vCPUs (Intel Xeon).", "Together these used 58 vCPU-minutes."]}}